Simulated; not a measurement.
{"formula": "C28H32CdN2O4P2S4", "space_group": "P-1", "property": "band gap", "method": {"name": "HSE06, without phonons or spin–orbit coupling, but for the values that name the coupling", "program": "dft", "known_error": "In our tests on 150 semiconductors to which it gave 1 to 4 eV, HSE06 missed the measured gap by 0.3 eV on average, and was up to about 1 eV too narrow in ionic ones."}, "notes": ["Coordinates of k are in the reciprocal axes of the conventional cell."], "structure": {"cell": {"a": 7.952, "b": 9.931, "c": 10.213, "alpha": 92.29, "beta": 99.37, "gamma": 100.58}, "sites": [["N", "2i", 0.2241, 0.0077, 0.1915], ["H", "2i", 0.0087, 0.9071, 0.3776], ["H", "2i", 0.0971, 0.8211, 0.5978], ["H", "2i", 0.0613, 0.5327, 0.1739], ["H", "2i", 0.1271, 0.6097, 0.339], ["H", "2i", 0.1992, 0.2008, 0.2555], ["H", "2i", 0.2148, 0.6394, 1.0079], ["H", "2i", 0.2372, 0.6372, 0.8392], ["H", "2i", 0.2663, 0.5162, 0.2664], ["H", "2i", 0.3301, 0.5228, 0.9451], ["H", "2i", 0.2656, 0.8145, 0.1446], ["H", "2i", 0.3089, 0.536, 0.5034], ["H", "2i", 0.387, 0.2048, 0.4729], ["H", "2i", 0.3924, 0.4521, 0.7231], ["H", "2i", 0.4425, 0.2824, 0.0981], ["H", "2i", 0.4468, 0.8371, 0.9678], ["H", "2i", 0.4624, 0.8014, 0.3524], ["Cd", "1a", 0, 0, 0], ["C", "2i", 0.0084, 0.2384, 0.4743], ["C", "2i", 0.0588, 0.191, 0.5969], ["C", "2i", 0.0987, 0.3626, 0.439], ["C", "2i", 0.1314, 0.5219, 0.2724], ["C", "2i", 0.1979, 0.2671, 0.6883], ["C", "2i", 0.2604, 0.1142, 0.2822], ["C", "2i", 0.2381, 0.4395, 0.5287], ["C", "2i", 0.2855, 0.3916, 0.6531], ["C", "2i", 0.3038, 0.6266, 0.9395], ["C", "2i", 0.2974, 0.8994, 0.2198], ["C", "2i", 0.3673, 0.1155, 0.4038], ["C", "2i", 0.4065, 0.8923, 0.3385], ["C", "2i", 0.4432, 0.0019, 0.4355], ["C", "2i", 0.4692, 0.7318, 0.9708], ["P", "2i", 0.248, 0.2045, 0.8499], ["O", "2i", 0.0436, 0.3974, 0.3152], ["O", "2i", 0.4448, 0.2855, 0.8954], ["S", "2i", 0.1001, 0.2657, 0.9745], ["S", "2i", 0.2321, 0.001, 0.8344]], "relaxed_in": "r²SCAN+rVV10", "starting_structure": "a measured one from the Crystallography Open Database"}, "values": {"band_gap_eV": 2.84, "gap_type": "indirect", "valence_top_at": "zone-boundary point k = (0.5, −0.5, 0)", "conduction_bottom_at": "Γ", "least_direct_gap_eV": 2.87, "least_direct_gap_at": "zone-boundary point k = (−0.5, 0.5, 0.5)", "band_gap_with_spin_orbit_eV": 2.84}, "ground_state": {"method": "r²SCAN+rVV10", "program": "dft", "energy_above_hull_meV_per_atom": 193, "band_gap_eV": 2.06, "magnetic_order": "none"}, "notes_on_the_results": {"notes": ["Spin–orbit coupling doesn't change the gap in r²SCAN on this structure, and so is taken not to change HSE06's."]}, "run_times": {"this_property": ["HSE06 single point with band energies (73 atoms, 12 k-points, bands at 6 k-points): 47 s on 32 vCPUs (AMD EPYC).", "r²SCAN single point, 2 runs (73 atoms): 12 s (12 k-points) and 32 s (60 k-points) on 16 vCPUs (AMD EPYC).", "r²SCAN single point with band energies, 2 runs (73 atoms, 12 k-points): 28 s (bands at 59 k-points) and 45 s (bands at 86 k-points) on 16 vCPUs (AMD EPYC).", "r²SCAN+SOC single point with band energies (73 atoms, 12 k-points, with a search for the band edges over many further k-points): 42 s on 16 vCPUs (AMD EPYC).", "Together these used 67 vCPU-minutes.", "Of these, the runs added for a study of the band edges with spin–orbit coupling (methods run: r²SCAN, r²SCAN+SOC) used 42 vCPU-minutes.", "A calculation may also rest on runs that weren't added for it."]}}